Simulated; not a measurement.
{"formula": "Cs2Rb2ZnAs2", "space_group": "R-3m", "property": "refractive index and optical absorption", "method": {"name": "r²SCAN+rVV10 by independent particles, moved to HSE06's gap, without excitons, local fields, phonons or spin–orbit coupling", "program": "dft", "known_error": "In our tests on 54 crystals with direct gaps over 1.2 eV, it missed the refractive index measured below the gap by 3% on average, while Abbe numbers were about a quarter too high, and absorption near the edge was often only half the measured."}, "notes": ["The onsets share the error of HSE06's gap. In our tests on 150 semiconductors to which it gave 1 to 4 eV, HSE06 missed the measured gap by 0.3 eV on average, and was up to about 1 eV too narrow in ionic ones."], "caution": "Some of these results are doubtful; see the notes after them.", "values": {"refractive_index_at_long_wavelengths": 2.28, "electronic_permittivity": 5.22, "refractive_index_at_589_nm": 2.8, "refractive_index_at_589_nm_by_polarisation": {"across c": 2.54, "along c": 3.25}, "birefringence_at_long_wavelengths": 0.417, "birefringence_at_589_nm": 0.709, "abbe_number": null, "onset_of_direct_absorption_at_1_per_μm_eV": 2.12, "onset_above_band_gap_eV": 0.85, "onset_of_direct_absorption_at_10_per_μm_eV": 2.44, "direct_absorption_at_589_nm_per_μm": 0.92, "efficiency_of_an_ideal_solar_cell_0.5_μm_thick_by_direct_absorption_percent": 11.9}, "structure": {"cell": {"a": 5.998, "c": 28.528}, "sites": [["Cs", "6c", 0, 0, 0.207], ["Rb", "6c", 0, 0, 0.3761], ["Zn", "3a", 0, 0, 0], ["As", "6c", 0, 0, 0.08]], "relaxed_in": "r²SCAN+rVV10", "starting_structure": "a calculated one from the Open Quantum Materials Database"}, "ground_state": {"method": "r²SCAN+rVV10", "program": "dft", "energy_above_hull_meV_per_atom": 2, "magnetic_order": "none"}, "notes_on_the_results": {"notes": ["Every transition is moved up by 0.37 eV, which makes the least direct gap 1.50 eV, as in HSE06. The band gap in HSE06 is 1.26 eV, and without phonons nothing is absorbed between the two.", "The transition across r²SCAN+rVV10's least direct gap, at Γ, is forbidden or nearly so: its Kane energy 2|p|²/m is under 0.01 eV. The first transition at that point whose mean Kane energy is 1 eV or more lies 0.76 eV higher.", "Direct absorption that is under 1 per μm, but can still matter in a thick piece, begins at the least direct gap of 1.50 eV.", "Some polarisation reaches 1 per μm at 2.09 eV, and at 2.22 eV all of them do, a spread of 0.13 eV. By axis, it is first reached at 2.09 eV across c and 2.22 eV along c.", "Up to 8 eV, the mean ε₂, smoothed by 0.1 eV, has peaks of 5.7 at 2.6 eV, 7.4 at 3.2 eV, 5.8 at 4.4 eV and 4.2 at 5.9 eV.", "Light of 589 nm lies above the direct gap, so the index there is the real part of a complex one, which we haven't tested and which can change fast with the wavelength. The mean index rises by 0.6223 from 656 to 486 nm, for an Abbe number of 2.9, which doesn't count, since the crystal absorbs at or near those wavelengths.", "Sunlight (AM1.5G) offers 37.0 mA/cm² above the band gap of 1.26 eV, of which a film 500 nm thick on a mirror, with no reflection at its front, absorbs 13.8 by direct transitions. With only the radiative loss of a perfect absorber with that gap, a film's efficiency would be 11.9%.", "The remaining notes are on the crystal's structure and ground state.", "At its size, the gap in r²SCAN+rVV10 is typically 20 to 40% too narrow, by our tests, and can be under half the real one."]}, "run_times": {"this_property": ["HSE06 single point with band energies (7 atoms, 49 k-points, bands at 3 k-points): 15 s on 16 vCPUs (AMD EPYC).", "r²SCAN+rVV10 single point with independent-particle optics (7 atoms, 108 k-points, 89 bands, k·p interpolation between the k-points): 47 s on 4 vCPUs (Intel Xeon).", "r²SCAN+rVV10 single point with independent-particle optics (7 atoms, 108 k-points, 1 k-point for the optics, 14 empty bands): 34 s on 4 vCPUs (Intel Xeon).", "Together these used 9.4 vCPU-minutes."]}}